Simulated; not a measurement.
{"series": "Fluorite oxides with 2 Co on cation sites and 2 anion vacancies, in a cell of 32 formula units, stress-free", "what_changes": "the host", "about": "These values are gathered from the members' own records, and the series may have further members that aren't given here. A pair of members is compared in the methods that have both. The methods disagree on it if two put it in opposite orders, each by more than any stated margin, and it's otherwise too close to tell if one is within that margin. Signs are counted likewise. A percentage is null where the mean size is within the margin. Agreement between methods doesn't show that they're right.", "quantities": [{"quantity": "the monoclinic (P2₁/c) phase's energy over the polar phase's, in meV per formula unit", "methods_and_checks": ["DFT, from structures that the learned potential PET-MAD proposed. Each semilocal functional has its own relaxations, and any other method is a single point on those of r²SCAN+rVV10. The nearest checks against measurements follow, for r²SCAN+rVV10. The tetragonal phase's energy over the monoclinic's at 0 K, against the heats of that change in hot HfO2 and ZrO2: 28% too high on 2 values (mark 30%); the change is 98% off. This missed our marks. Whether the dopants with which one lab found a high remanent polarisation (Y, La, Sr, Ba, Nd, Sm and Er) favour polar over monoclinic HfO2, at 6.25%, more than those with a low one (Al, Ga, In, Mg, Co and Ni): 42 of 42 pairs go the right way. This met our marks. The order within either group wasn't tested. Which way HfO2's phases move with more Y, Sr, Ba, Mg or Ce, against experiment: 5 of 6 go the right way. This met our marks. The wrong one is Mg's."], "members": [{"member": "HfO2", "r²SCAN": -66.1, "PBEsol": -65.3, "LDA": -55.9, "HSE06": -74.1}, {"member": "Hf0.5Zr0.5O2", "r²SCAN": -57.7, "PBEsol": -59.0, "LDA": -47.2, "HSE06": -68.5}, {"member": "ZrO2", "r²SCAN": -54.2, "PBEsol": -56.3, "LDA": -44.9, "HSE06": -66.5}]}, {"quantity": "the tetragonal (P4₂/nmc) phase's energy over the polar phase's, in meV per formula unit", "methods_and_checks": ["DFT, from structures that the learned potential PET-MAD proposed. Each semilocal functional has its own relaxations, and any other method is a single point on those of r²SCAN+rVV10. The nearest checks against measurements follow, for r²SCAN+rVV10. The tetragonal phase's energy over the monoclinic's at 0 K, against the heats of that change in hot HfO2 and ZrO2: 28% too high on 2 values (mark 30%); the change is 98% off. This missed our marks. Whether the dopants with which one lab found a high remanent polarisation (Y, La, Sr, Ba, Nd, Sm and Er) favour polar over monoclinic HfO2, at 6.25%, more than those with a low one (Al, Ga, In, Mg, Co and Ni): 42 of 42 pairs go the right way. This met our marks. The order within either group wasn't tested. Which way HfO2's phases move with more Y, Sr, Ba, Mg or Ce, against experiment: 5 of 6 go the right way. This met our marks. The wrong one is Mg's."], "members": [{"member": "HfO2", "note": "Its own record lists a doubt. The cell that is listed as tetragonal is so only on average. It has distorted with the cell's own period, and only 53% of the Hf and Zr that could have eight bonds keep them. An undistorted tetragonal phase would lie higher.", "r²SCAN": 18.8, "PBEsol": 15.0, "LDA": 8.3, "HSE06": 13.2}, {"member": "Hf0.5Zr0.5O2", "r²SCAN": 7.9, "PBEsol": 2.9, "LDA": -8.6, "HSE06": 5.2}, {"member": "ZrO2", "r²SCAN": -10.9, "PBEsol": -14.7, "LDA": -32.4, "HSE06": -10.3}]}, {"quantity": "the polar phase's gap, in eV", "methods_and_checks": ["DFT, from structures that the learned potential PET-MAD proposed. Each semilocal functional has its own relaxations, and any other method is a single point on those of r²SCAN+rVV10. The gap counts a defect's level. The nearest checks against measurements follow. The HSE06 gap, against a film of Hf0.5Zr0.5O2: 6% too high on 1 value (mark 10%). This met our marks."], "members": [{"member": "HfO2", "r²SCAN+rVV10": 2.05, "r²SCAN": 2.12, "PBEsol": 0.66, "LDA": 0.27, "HSE06": 4.28}, {"member": "Hf0.5Zr0.5O2", "r²SCAN+rVV10": 1.66, "r²SCAN": 1.68, "PBEsol": 0.3, "LDA": 0.02, "HSE06": 4.11}, {"member": "ZrO2", "r²SCAN+rVV10": 2.04, "r²SCAN": 2.1, "PBEsol": 0.64, "LDA": 0.25, "HSE06": 4.2}], "agreement": {"margin": 0.03, "all methods": {"on_each_member's_sign": {"agree": 2, "disagree": 0, "too_close_to_tell": 1}, "on_each_pair's_order": {"agree": 2, "disagree": 0, "too_close_to_tell": 1}}, "r²SCAN against r²SCAN+rVV10": {"on_each_member's_sign": {"agree": 3, "disagree": 0}, "on_each_pair's_order": {"agree": 2, "disagree": 0, "too_close_to_tell": 1}, "mean_difference": 0.05, "mean_absolute_difference_as_percent_of_the_mean_size": 2.6, "mean_absolute_difference_in_changes_between_members_as_percent_of_their_mean_size": 12.8}, "PBEsol against r²SCAN+rVV10": {"on_each_member's_sign": {"agree": 3, "disagree": 0}, "on_each_pair's_order": {"agree": 2, "disagree": 0, "too_close_to_tell": 1}, "mean_difference": -1.38, "mean_absolute_difference_as_percent_of_the_mean_size": 72.2, "mean_absolute_difference_in_changes_between_members_as_percent_of_their_mean_size": 10.3}, "LDA against r²SCAN+rVV10": {"on_each_member's_sign": {"agree": 2, "disagree": 0, "too_close_to_tell": 1}, "on_each_pair's_order": {"agree": 2, "disagree": 0, "too_close_to_tell": 1}, "mean_difference": -1.74, "mean_absolute_difference_as_percent_of_the_mean_size": 90.6, "mean_absolute_difference_in_changes_between_members_as_percent_of_their_mean_size": 38.5}, "HSE06 against r²SCAN+rVV10": {"on_each_member's_sign": {"agree": 3, "disagree": 0}, "on_each_pair's_order": {"agree": 2, "disagree": 0, "too_close_to_tell": 1}, "mean_difference": 2.28, "mean_absolute_difference_as_percent_of_the_mean_size": 119.0, "mean_absolute_difference_in_changes_between_members_as_percent_of_their_mean_size": 74.4}}}, {"quantity": "the barrier to uniform reversal by the tetragonal structure, in meV per formula unit", "methods_and_checks": ["DFT, from structures that the learned potential PET-MAD proposed. Each semilocal functional has its own relaxations, and any other method is a single point on those of r²SCAN+rVV10. A barrier is its top over the starting state, so it leaves out the larger climb from any lower structure on the way. Barriers have no measured values. The nearest checks against measurements follow, for r²SCAN+rVV10. The steepest slope of a uniform reversal's energy against its polarisation, on the route where it's least, against the coercive fields along c of (111) HfO2 films with Ce, Y or Zr: 7.7 times as large on 5 values (mark 50%). This missed our marks. Films switch by nuclei and moving walls."], "members": [{"member": "HfO2", "note": "Its own record lists a doubt. In r²SCAN the band by the tetragonal structure turns sharply at its highest image, which thus wasn't climbing when the band ended. So that barrier is only that image's height, and may be no saddle's.", "r²SCAN+rVV10": 55.0, "r²SCAN": 56.6, "PBEsol": 52.0, "LDA": 48.6, "HSE06": 51.1}, {"member": "Hf0.5Zr0.5O2", "r²SCAN+rVV10": 34.1, "r²SCAN": 35.5, "PBEsol": 36.9, "LDA": 34.5, "HSE06": 34.1}, {"member": "ZrO2", "note": "Its own record lists a doubt. The free path reaches the same state as the route by the tetragonal structure over a lower top whose rows are also in step, so that band's barrier may be only an upper bound. The rest of the free path needn't be uniform, though.", "r²SCAN": 24.1, "PBEsol": 23.4, "LDA": 19.1, "HSE06": 24.2}]}, {"quantity": "the barrier to uniform reversal across the cation planes, in meV per formula unit", "methods_and_checks": ["DFT, from structures that the learned potential PET-MAD proposed. Each semilocal functional has its own relaxations, and any other method is a single point on those of r²SCAN+rVV10. A barrier is its top over the starting state, so it leaves out the larger climb from any lower structure on the way. Barriers have no measured values. The nearest checks against measurements follow, for r²SCAN+rVV10. The steepest slope of a uniform reversal's energy against its polarisation, on the route where it's least, against the coercive fields along c of (111) HfO2 films with Ce, Y or Zr: 7.7 times as large on 5 values (mark 50%). This missed our marks. Films switch by nuclei and moving walls."], "members": [{"member": "HfO2", "r²SCAN+rVV10": 148.7, "r²SCAN": 158.5, "PBEsol": 145.8, "LDA": 142.1, "HSE06": 173.7}, {"member": "Hf0.5Zr0.5O2", "r²SCAN+rVV10": 160.0, "r²SCAN": 166.1, "PBEsol": 155.6, "LDA": 155.6, "HSE06": 184.4}, {"member": "ZrO2", "r²SCAN+rVV10": 118.0, "r²SCAN": 128.0, "PBEsol": 118.5, "LDA": 114.3, "HSE06": 146.9}], "agreement": {"margin": 2.0, "all methods": {"on_each_member's_sign": {"agree": 3, "disagree": 0}, "on_each_pair's_order": {"agree": 3, "disagree": 0}}, "r²SCAN against r²SCAN+rVV10": {"on_each_member's_sign": {"agree": 3, "disagree": 0}, "on_each_pair's_order": {"agree": 3, "disagree": 0}, "mean_difference": 8.63, "mean_absolute_difference_as_percent_of_the_mean_size": 6.1, "mean_absolute_difference_in_changes_between_members_as_percent_of_their_mean_size": 9.3}, "PBEsol against r²SCAN+rVV10": {"on_each_member's_sign": {"agree": 3, "disagree": 0}, "on_each_pair's_order": {"agree": 3, "disagree": 0}, "mean_difference": -2.27, "mean_absolute_difference_as_percent_of_the_mean_size": 1.8, "mean_absolute_difference_in_changes_between_members_as_percent_of_their_mean_size": 11.7}, "LDA against r²SCAN+rVV10": {"on_each_member's_sign": {"agree": 3, "disagree": 0}, "on_each_pair's_order": {"agree": 3, "disagree": 0}, "mean_difference": -4.9, "mean_absolute_difference_as_percent_of_the_mean_size": 3.4, "mean_absolute_difference_in_changes_between_members_as_percent_of_their_mean_size": 6.9}, "HSE06 against r²SCAN+rVV10": {"on_each_member's_sign": {"agree": 3, "disagree": 0}, "on_each_pair's_order": {"agree": 3, "disagree": 0}, "mean_difference": 26.1, "mean_absolute_difference_as_percent_of_the_mean_size": 18.4, "mean_absolute_difference_in_changes_between_members_as_percent_of_their_mean_size": 10.7}}}, {"quantity": "the barrier on the lowest free path found, in meV per formula unit", "methods_and_checks": ["DFT, from structures that the learned potential PET-MAD proposed. Each semilocal functional has its own relaxations, and any other method is a single point on those of r²SCAN+rVV10. A barrier is its top over the starting state, so it leaves out the larger climb from any lower structure on the way. On a free path the rows of atoms needn't reverse in step, so its barrier depends on the cell's size. The main method is r²SCAN+rVV10. The other methods have only the saddle that is highest in the main one. Barriers have no measured values. The nearest checks against measurements follow, for r²SCAN+rVV10. The steepest slope of a uniform reversal's energy against its polarisation, on the route where it's least, against the coercive fields along c of (111) HfO2 films with Ce, Y or Zr: 7.7 times as large on 5 values (mark 50%). This missed our marks. Films switch by nuclei and moving walls."], "members": [{"member": "HfO2", "r²SCAN+rVV10": 32.7, "r²SCAN": 37.6, "PBEsol": 33.7, "LDA": 31.8, "HSE06": 42.5}, {"member": "Hf0.5Zr0.5O2", "r²SCAN+rVV10": 25.5, "r²SCAN": 27.0, "PBEsol": 26.1, "LDA": 22.3, "HSE06": 25.5}, {"member": "ZrO2", "note": "Its rows are in step at its top.", "r²SCAN+rVV10": 20.1, "r²SCAN": 20.4, "PBEsol": 19.7, "LDA": 16.4, "HSE06": 20.4}], "agreement": {"margin": 2.0, "all methods": {"on_each_member's_sign": {"agree": 3, "disagree": 0}, "on_each_pair's_order": {"agree": 3, "disagree": 0}}, "r²SCAN against r²SCAN+rVV10": {"on_each_member's_sign": {"agree": 3, "disagree": 0}, "on_each_pair's_order": {"agree": 3, "disagree": 0}, "mean_difference": 2.23, "mean_absolute_difference_as_percent_of_the_mean_size": 8.6, "mean_absolute_difference_in_changes_between_members_as_percent_of_their_mean_size": 36.5}, "PBEsol against r²SCAN+rVV10": {"on_each_member's_sign": {"agree": 3, "disagree": 0}, "on_each_pair's_order": {"agree": 3, "disagree": 0}, "mean_difference": 0.4, "mean_absolute_difference_as_percent_of_the_mean_size": 2.6, "mean_absolute_difference_in_changes_between_members_as_percent_of_their_mean_size": 11.1}, "LDA against r²SCAN+rVV10": {"on_each_member's_sign": {"agree": 3, "disagree": 0}, "on_each_pair's_order": {"agree": 3, "disagree": 0}, "mean_difference": -2.6, "mean_absolute_difference_as_percent_of_the_mean_size": 10.0, "mean_absolute_difference_in_changes_between_members_as_percent_of_their_mean_size": 22.2}, "HSE06 against r²SCAN+rVV10": {"on_each_member's_sign": {"agree": 3, "disagree": 0}, "on_each_pair's_order": {"agree": 3, "disagree": 0}, "mean_difference": 3.37, "mean_absolute_difference_as_percent_of_the_mean_size": 12.9, "mean_absolute_difference_in_changes_between_members_as_percent_of_their_mean_size": 77.8}}}, {"quantity": "the polarisation that reverses by the tetragonal structure, in μC/cm²", "methods_and_checks": ["DFT, from structures that the learned potential PET-MAD proposed. Each semilocal functional has its own relaxations, and any other method is a single point on those of r²SCAN+rVV10. The nearest checks against measurements follow, for r²SCAN+rVV10. The polarisation by the tetragonal route, against spontaneous ones inferred from Y-doped HfO2 films: 12% off on 3 values (mark 20%). This met our marks. That polarisation, against √3 times the remanent one of (111) HfO2 films with Ce, Y or Zr: 2.1 times as large on 5 values (mark 20%); the changes are 46% off; 2 of 2 go the right way. This missed our marks. A remanent value counts only the part of a film that is polar and switches."], "members": [{"member": "HfO2", "r²SCAN+rVV10": 46.4, "r²SCAN": 44.6, "PBEsol": 46.5, "LDA": 49.0}, {"member": "Hf0.5Zr0.5O2", "r²SCAN+rVV10": 45.8, "r²SCAN": 44.4, "PBEsol": 46.9}, {"member": "ZrO2", "r²SCAN+rVV10": 44.8, "r²SCAN": 43.0, "PBEsol": 45.5, "LDA": 47.2}], "agreement": {"margin": 0.3, "all methods": {"on_each_member's_sign": {"agree": 3, "disagree": 0}, "on_each_pair's_order": {"agree": 2, "disagree": 1}}, "r²SCAN against r²SCAN+rVV10": {"on_each_member's_sign": {"agree": 3, "disagree": 0}, "on_each_pair's_order": {"agree": 2, "disagree": 0, "too_close_to_tell": 1}, "mean_difference": -1.67, "mean_absolute_difference_as_percent_of_the_mean_size": 3.6, "mean_absolute_difference_in_changes_between_members_as_percent_of_their_mean_size": 25.0}, "PBEsol against r²SCAN+rVV10": {"on_each_member's_sign": {"agree": 3, "disagree": 0}, "on_each_pair's_order": {"agree": 2, "disagree": 1}, "mean_difference": 0.633, "mean_absolute_difference_as_percent_of_the_mean_size": 1.4, "mean_absolute_difference_in_changes_between_members_as_percent_of_their_mean_size": 62.5}, "LDA against r²SCAN+rVV10": {"on_each_member's_sign": {"agree": 2, "disagree": 0}, "on_each_pair's_order": {"agree": 1, "disagree": 0}, "mean_difference": 2.5, "mean_absolute_difference_as_percent_of_the_mean_size": 5.5, "mean_absolute_difference_in_changes_between_members_as_percent_of_their_mean_size": 12.5}}}, {"quantity": "the polarisation that reverses across the cation planes, in μC/cm²", "methods_and_checks": ["DFT, from structures that the learned potential PET-MAD proposed. Each semilocal functional has its own relaxations, and any other method is a single point on those of r²SCAN+rVV10. The nearest checks against measurements follow, for r²SCAN+rVV10. The polarisation by the tetragonal route, against spontaneous ones inferred from Y-doped HfO2 films: 12% off on 3 values (mark 20%). This met our marks. That polarisation, against √3 times the remanent one of (111) HfO2 films with Ce, Y or Zr: 2.1 times as large on 5 values (mark 20%); the changes are 46% off; 2 of 2 go the right way. This missed our marks. A remanent value counts only the part of a film that is polar and switches."], "members": [{"member": "HfO2", "r²SCAN+rVV10": 65.6, "r²SCAN": 66.8, "PBEsol": 65.8, "LDA": 65.5}, {"member": "Hf0.5Zr0.5O2", "r²SCAN+rVV10": 69.4, "r²SCAN": 70.1}, {"member": "ZrO2", "r²SCAN+rVV10": 64.8, "r²SCAN": 66.2, "PBEsol": 65.2, "LDA": 65.3}], "agreement": {"margin": 0.3, "all methods": {"on_each_member's_sign": {"agree": 3, "disagree": 0}, "on_each_pair's_order": {"agree": 2, "disagree": 0, "too_close_to_tell": 1}}, "r²SCAN against r²SCAN+rVV10": {"on_each_member's_sign": {"agree": 3, "disagree": 0}, "on_each_pair's_order": {"agree": 3, "disagree": 0}, "mean_difference": 1.1, "mean_absolute_difference_as_percent_of_the_mean_size": 1.7, "mean_absolute_difference_in_changes_between_members_as_percent_of_their_mean_size": 15.2}, "PBEsol against r²SCAN+rVV10": {"on_each_member's_sign": {"agree": 2, "disagree": 0}, "on_each_pair's_order": {"agree": 1, "disagree": 0}, "mean_difference": 0.3, "mean_absolute_difference_as_percent_of_the_mean_size": 0.5, "mean_absolute_difference_in_changes_between_members_as_percent_of_their_mean_size": 25.0}, "LDA against r²SCAN+rVV10": {"on_each_member's_sign": {"agree": 2, "disagree": 0}, "on_each_pair's_order": {"agree": 0, "disagree": 0, "too_close_to_tell": 1}, "mean_difference": 0.2, "mean_absolute_difference_as_percent_of_the_mean_size": 0.5, "mean_absolute_difference_in_changes_between_members_as_percent_of_their_mean_size": 75.0}}}]}